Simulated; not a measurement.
{"formula": "Ag", "space_group": "Fm-3m", "property": "optical response and colour of a metal", "method": {"name": "r²SCAN", "program": "dft", "known_error": "In our tests on 21 metals, its reflectance near 633 nm missed the measured one by 4 percentage points in the median, but by 19 to 28 in copper, TiN and AuAl₂, and in an earlier test by 38 in VN."}, "notes": ["The spectrum is that of independent particles, without local fields or spin–orbit coupling. The free electrons' damping isn't calculated, but taken as 0.1 eV. The transitions between bands are smeared by 0.1 eV, and their lifetimes, which would smooth peaks and dips, are left out.", "A reflectance is a flat surface's at normal incidence, and the colour is that of its mirror reflection in daylight. They and ε are means over polarisations. The film is free-standing and has that mean ε, and the sunlight is AM1.5G. The sphere is far smaller than the wavelength, and a value for a range is a mean over photon energy.", "r²SCAN puts the filled d bands of Ag too high, so any transitions from them begin too low, in a true metal by some tenths of an eV.", "The lowest plasmon is taken as the first energy at which ε₁ rises through zero with an ε₂ under 2, or under 5 if that zero is sharp. The strongest peak of energy loss can lie far higher."], "values": {"unscreened_plasma_energy_of_free_electrons_eV": 9.33, "lowest_plasmon_eV": 3.26, "interband_onset_eV": 3.3, "width_of_clear_window_above_plasmon_eV": 0.05, "reflectance_percent": {"450 nm": 95, "550 nm": 97, "633 nm": 97, "650 nm": 97}, "permittivity_at_633_nm": {"ε1": -18, "ε2": 1.2}, "interband_ε2": {"0.5 eV": 0.0, "0.75 eV": 0.0, "1 eV": 0.0, "1.25 eV": 0.0, "1.5 eV": 0.0, "2 eV": 0.0, "3 eV": 0.0, "5 eV": 4.3}, "plasmonic_quality_−ε1/ε2_at_633_nm": 15, "colour_CIELAB": {"L*": 99, "a*": 0, "b*": 1, "C*": 1}, "sunlight_absorbed_by_an_opaque_piece_percent": 6, "daylight_through_a_10_nm_film_percent": 60, "absorption_of_a_small_sphere_in_water_um2_per_um3": {"400 to 700 nm": 69, "700 to 1350 nm": 0.37}, "mean_interband_ε2_from_800_to_2500_nm": 0.0}, "measured": ["The measured plasma energy is 9.01 eV, from infrared optical properties (assessed by Ordal et al., Applied Optics, 1985).", "Measured: plasma energy 9.1 eV (Drude model parameter).", "Measured: plasma energy 8.88 eV (Drude fit to reflectance)."], "structure": {"cell": {"a": 4.105}, "sites": [["Ag", "4a", 0, 0, 0]], "relaxed_in": "r²SCAN", "starting_structure": "a measured one from the Crystallography Open Database"}, "ground_state": {"method": "r²SCAN", "program": "dft", "energy_above_hull_meV_per_atom": 0, "magnetic_order": "none"}, "notes_on_the_results": {"notes": ["With the transitions between bands, the lowest plasmon lies at 3.26 eV, where the mean ε₁ rises through zero and ε₂, with the free electrons' part, is 0.86.", "Up to 8 eV, the mean ε₂ of the transitions between bands has a local peak of 5.8 at 3.9 eV. It first reaches 1 at 3.30 eV. It stays under 1 from the plasmon up to 3.30 eV, which is a clear window of 0.05 eV, less than the transitions are smeared by.", "Between 0.5 and 5 eV, a small sphere of it in water absorbs with its most prominent peak at 2.95 eV, where its cross-section for each volume is 931 μm² per μm³ and ε is −3.5 + 0.34i. The sphere's plasmon needs ε₁ near −3.5 and a small ε₂."]}, "run_times": {"this_property": ["r²SCAN single point with independent-particle optics (1 atom, 15×15×15 k-mesh, 7 empty bands): 6 s on 4 vCPUs (AMD EPYC)."]}}